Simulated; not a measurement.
{"film": "amorphous In–Ga–Zn oxide (In:Ga:Zn = 1:2:1)", "defect": "an oxygen vacancy", "series": "Oxygen vacancies in amorphous In–Ga–Zn oxide (In:Ga:Zn = 1:2:1), from site to site", "method": "Plane-wave PAW DFT in our DFT code, at the one k-point (¼, ¼, ¼) and at the film's own fixed lattice. r²SCAN found the structures, with the middle of a smooth cutoff at 330 eV in the searches and then at 540 eV. HSE06, DD-PBE0 and HISS are single points at those structures, at 510 eV. DD-PBE0 has 1/ε∞ = 0.287 of exact exchange, by the film's calculated ε∞, and HISS is a double range-separated hybrid. An even number of electrons was relaxed without spin, and then tested for a lower magnetic state in r²SCAN, but in the hybrids only at saddles with a narrow gap. \"HSE06, relaxed\" is no single point, but has each structure converged again in HSE06. At each charge DFT relaxed starting structures about the site, and for a full shell that stayed there a learned potential proposed more. The lowest form at the site was taken, which needn't be the lowest in the cell. Where hops were searched, it then settled, step by step, into any lower minimum that it reaches with its electrons kept, either over less than 0.2 eV or, if that minimum is no hop away, by a way no higher than its lowest hop. Values are for the settled form unless they say otherwise. A vacancy lies at that O site of the perfect film which is left over when all O are matched to those by the least movement, so it can move while trapped electrons stay on some of the same metals. An ionised one often settles at another site, and its main level then includes that move. Annealing, which wasn't done, would let an ionised one find lower sites and the glass close up further about it, and so raise its levels. A formation energy has the Fermi level at the conduction edge, counts O from ½O₂ and H from ½H₂ at rest, and has Kumagai and Oba's correction for a charge's images. A level (q/q′) is the Fermi level at which those charges tie. Levels are counted from the same method's conduction edge in the perfect cell, with its atoms at rest, so a negative one is in the gap and a positive one in the band. That edge is at Γ, from a 2×2×2 mesh. Electrons that spread over more than a quarter of the atoms are the band's, and give no value. Atoms' shares and charges, lengths and harmonic wavenumbers are r²SCAN's. A free energy adds the ideal gas and three modes for each atom that comes or goes, and no other change in the film's vibrations or edges. To see whether the glass itself had relaxed, each full shell's form was undone, with any missing O put back in the best of up to 25 holes. A form one hop away wasn't, and may include such a gain. It's the end of one of the lowest few hops, and others may end lower. In, Ga and Zn count as bonded to O within 2.65, 2.35 and 2.5 Å, and to H within 2.45, 2.2 and 2.25. A bond to O is broken or made if it passes that by 0.15 Å on both sides. Coordinates are in Å from the O, the vacant site, the H or the middle of two H.", "film's_making": "The film is modelled by 8 cubic, periodic and stoichiometric cells of 171 atoms, with no surface and no hydrogen of their own. A learned potential cooled each from a melt, at 10 K/ps from 1,900 to 700 K, at no pressure. r²SCAN relaxed the cells to zero pressure, though a cube keeps a shear stress of about 1 GPa, and aged them: it put a vacancy (neutral, and +2) or a proton at each O, or a hydride beside each metal atom, relaxed, undid that and relaxed again, and kept any form that was over 0.04 eV lower with no O–O or metal–metal bond. A wider search can still find lower ones. A sputtered or ALD film isn't made so, and its structure may differ.", "known_errors": "At 34 sites r²SCAN's search was repeated with twice the effort and another seed. Of their 60 forms, 49 kept their energy within 0.05 eV. Seven came out lower, by up to 0.4 eV (about 30% of r²SCAN's gap), and four higher, by up to 0.75. Forms in five compositions were relaxed again in cells eight times as large, in r²SCAN at the lower cutoff and with no new search. Some bare vacancies then gave their electrons to the band, and fell by 0.4 to 1.5 eV (30% of r²SCAN's gap or more), so the small cell can hold forms that a film wouldn't. They were all three neutral ones whose filled level lay within 0.3 eV of the conduction edge, three of 13 from there to 0.7, and seven of nine at +1 within 0.6, but none of 13 deeper forms. With electrons kept at the defect, 39 levels moved by 0.05 eV (root mean square; 4% of that gap), and 81 formation energies by 0.06, but 20 others, in which more than five atoms move over 0.5 Å, by 0.18 (15%). At the same structures, 16 r²SCAN levels differed in VASP by 0.04 eV, and 40 formation energies by 0.07 (root mean squares; 3 and 5% of the gap). From each method's conduction edge, 29 levels lay on average 0.57 eV higher in r²SCAN than in the RPA with G₀W₀'s edge, and 0.40 higher in HSE06 (19 and 14% of G₀W₀'s gap). DD-PBE0's and HISS's differed from the RPA's by 2 and 5% of it (root mean squares), though their gaps are 17% wider. Where the ionised vacancy barely stays at its site, how far it settles depends on the search. ", "lab_check": "We found no measured thermodynamic level or formation energy of this defect in an amorphous film, so those and their trends with composition are unchecked. In crystalline ZnO, each method makes the vacancy deep, with no stable +1 charge, as is observed. Its filled level's depth there was 32% (1.0 eV) less than its absorption peak's energy in HSE06, which misses our bar of 0.8 eV, and 9 to 11% less in DD-PBE0 and HISS. With no bar set, 53 neutral vacancies' filled levels in amorphous InGaZnO₄ were compared with the mean optical depths of states in two sorts of transistor, which were put down to vacancies only by comparison with DFT. On average HSE06's were 17 and 31% too shallow, DD-PBE0's 36 and 13% too deep, and HISS's within 15%. HSE06's gap of amorphous InGaZnO₄ is 21% under measured ones, and DD-PBE0's and HISS's are 8 to 9% over.", "cell": {"atoms": "In18 Ga36 Zn18 O99", "side_Å": 12.93, "film's_density_g/cm³": 5.66}, "site": "cell 8, site 91 (InZn2), an O that was chosen at random, apart from its cell's others", "that_O_in_the_perfect_film": {"its_metals_(and_how_many_O_each_has)": "Zn at 1.87 Å (4 O), Zn at 1.91 Å (4 O), In at 1.99 Å (5 O)", "Bader_charge_e": -1.25, "electron's_potential_energy_over_the_mean_at_O_eV": 0.3, "atoms_within_3.5_Å_xyz": "O 0.00 0.00 0.00; Zn -1.47 -0.33 -1.11; Zn -0.53 1.35 1.24; In 1.61 -1.18 0.04; O -2.53 1.24 -0.55; O -0.12 0.33 2.95; O 0.07 2.99 0.36; O 1.31 -1.61 -2.20; O 1.80 1.59 -2.05; Ga 1.32 2.95 -0.97; O 2.23 -1.62 2.04; O -0.65 -2.72 2.04; O 3.35 -0.40 -0.85; O -1.37 -0.07 -3.21"}, "cell's_gap_eV": {"r²SCAN": 1.71, "HSE06": 2.87, "DD-PBE0": 3.94, "HISS": 3.82, "HSE06, relaxed": 2.92}, "calculated_static_permittivity_in_the_correction": 12.2, "charges": [{"charge": "+2", "starting_structures": "28, of which 2 went to another place or bonding", "film's_change": {"furthest_move": "O by 1.34 Å", "move_over_0.5_Å": "6 O, 3 Zn and 1 Ga", "bonds_broken": "1 In–O, 2 Ga–O and 5 Zn–O", "bonds_made": "1 In–O and 5 Zn–O"}, "atoms_within_3.5_Å_xyz": "O 0.26 -1.11 -1.51; Zn -1.49 -0.49 -1.21; In 1.50 -1.32 0.09; Zn -0.87 1.55 1.11; O -2.27 1.06 -0.34; O -0.18 0.40 2.62; O -0.05 -2.39 1.35; O -0.02 3.07 0.35; O 1.82 1.70 -1.88; O 3.22 -0.49 -1.01; O 2.42 -1.52 1.98", "formation_energy_eV": {"r²SCAN": 3.92, "HSE06": 4.21, "DD-PBE0": 5.15, "HISS": 5.19, "HSE06, relaxed": 4.25}, "of_which_the_images'_correction_in_r²SCAN_eV": 0.48, "a_lower_form_one_hop_away": {"hop": "the vacancy moves", "barrier_in_r²SCAN_eV": 0.3, "formation_energy_eV": {"r²SCAN": 2.37, "HSE06": 2.51, "DD-PBE0": 3.41, "HISS": 3.3, "HSE06, relaxed": 2.53}}}, {"charge": "+1", "starting_structures": "5", "trapped_electrons": {"of_the_highest_filled_level": "In with 4 O has 29% (and gains 0.45 e), Zn with 4 O has 10% (and gains 0.12 e)", "closest_of_those_metals": "In–Zn at 3.36 Å, against 3.52 in the perfect film"}, "film's_change": {"furthest_move": "O by 1.05 Å", "move_over_0.5_Å": "3 O, 2 Zn and 1 Ga", "bonds_broken": "1 Ga–O and 2 Zn–O", "bonds_made": "3 Zn–O"}, "trapped_electrons'_Kohn–Sham_level_eV": {"r²SCAN": -0.91, "HSE06": -1.48, "DD-PBE0": -2.41, "HISS": -2.0, "HSE06, relaxed": -1.44}, "formation_energy_eV": {"r²SCAN": 3.83, "HSE06": 3.89, "DD-PBE0": 4.4, "HISS": 4.59, "HSE06, relaxed": 3.92}, "of_which_the_images'_correction_in_r²SCAN_eV": 0.14}, {"charge": "0", "starting_structures": "25", "trapped_electrons": {"of_the_highest_filled_level": "In with 4 O has 23% (and gains 0.71 e), Zn with 4 O has 16% (and gains 0.34 e)", "closest_of_those_metals": "In–Zn at 2.80 Å, against 3.52 in the perfect film"}, "film's_change": {"furthest_move": "O by 0.96 Å", "move_over_0.5_Å": "2 O, 2 Zn and 1 Ga", "bonds_broken": "1 Ga–O and 2 Zn–O", "bonds_made": "2 Zn–O"}, "atoms_within_3.5_Å_xyz": "Zn -0.39 1.13 1.02; In 1.45 -0.76 0.08; Zn -1.23 -0.57 -1.27; O 0.46 -1.57 -1.78; O -2.26 0.98 -0.58; O -0.09 0.32 2.88; O 0.09 2.94 0.38; O 1.70 1.66 -2.05; O 2.26 -1.56 2.04; O -0.66 -2.73 1.99; O 3.29 -0.29 -0.97; Ga 1.32 3.03 -0.96", "trapped_electrons'_Kohn–Sham_level_eV": {"r²SCAN": -0.94, "HSE06": -1.56, "DD-PBE0": -2.49, "HISS": -2.06, "HSE06, relaxed": -1.61}, "formation_energy_eV": {"r²SCAN": 3.28, "HSE06": 3.07, "DD-PBE0": 3.13, "HISS": 3.42, "HSE06, relaxed": 3.07}}], "level_(+2/0)_from_the_conduction_edge_eV": {"r²SCAN": -0.32, "HSE06": -0.57, "DD-PBE0": -1.01, "HISS": -0.88, "HSE06, relaxed": -0.59}, "that_level_with_the_lower_forms_one_hop_away_eV": {"r²SCAN": 0.46, "HSE06": 0.28, "DD-PBE0": -0.14, "HISS": 0.06, "HSE06, relaxed": 0.27}, "stable_charge_at_the_conduction_edge,_before_any_hop": {"r²SCAN": "0", "HSE06": "0", "DD-PBE0": "0", "HISS": "0", "HSE06, relaxed": "0"}, "those_methods_agree_on_it": true, "levels_with_every_charge_at_the_chosen_site_eV": {"(+2/+1)": {"r²SCAN": -0.09, "HSE06": -0.32, "DD-PBE0": -0.75, "HISS": -0.6, "HSE06, relaxed": -0.34}, "(+1/0)": {"r²SCAN": -0.54, "HSE06": -0.82, "DD-PBE0": -1.27, "HISS": -1.16, "HSE06, relaxed": -0.85}}, "correlation_energy_U_there,_the_second_electron's_level_less_the_first's_eV": {"r²SCAN": -0.45, "HSE06": -0.51, "DD-PBE0": -0.52, "HISS": -0.56, "HSE06, relaxed": -0.51}, "notes": ["At charge +2, the film doesn't go back once the defect is undone, but in r²SCAN stays 0.35 eV over where it began.", "In r²SCAN, HSE06, HISS and relaxed HSE06, the other charge is the stable one after that hop."], "note_on_the_runs": "A run of rough relaxations has up to four, with the time of all and the steps of the longest.", "run_times": ["rough r²SCAN relaxations of a search, in our DFT code, 33 runs (170 to 171 atoms): 32 to 733 s each on 8 vCPUs (AMD EPYC).", "relaxations with a learned potential, and not DFT, 2 runs (170 atoms): 5 to 8 s each on one shared H100.", "r²SCAN relaxation and single point, in our DFT code, 6 runs (170 to 171 atoms): 164 to 477 s each on 8 vCPUs (AMD EPYC).", "single points in HSE06, DD-PBE0, HISS, with the search for lower states, in our DFT code, 4 runs (170 to 171 atoms): 47 to 136 s each on one H200.", "HSE06 relaxation and single point, in our DFT code, 4 runs (170 to 171 atoms): 21 to 60 s each on one H200.", "rough r²SCAN relaxations of a search, in our DFT code, 2 runs (170 atoms): 130 to 255 s each on 4 vCPUs (AMD EPYC).", "the molecule O₂ in each method, in our DFT code (2 atoms): 88 s on one H200.", "r²SCAN force constants by finite differences, in our DFT code (171 atoms): 267 s on 8 vCPUs (AMD EPYC).", "single points in r²SCAN, HSE06, DD-PBE0, HISS, with the search for lower states, in our DFT code (171 atoms): 123 s on one H200.", "single points in HSE06, with the search for lower states, in our DFT code (171 atoms): 39 s on one H200."]}